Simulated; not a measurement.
{"formula": "C12H6Br4O4S", "space_group": "C2/c", "property": "orbital make-up of the electronic states", "method": {"name": "r²SCAN+rVV10, with Löwdin's projections of the states", "program": "our DFT code", "known_error": "In our tests on 61 crystals, our DFT code and VASP agreed within 0.05 eV on a centre and 1 point on a share nine times in ten, but another choice of orbitals often changes a share by 10 to 60% of itself, and typically moves a centre by 0.1 eV, or by 0.3 for an early metal's d and 0.7 for a metal's p."}, "notes": ["Our DFT code projects the states on free atoms' orbitals, made orthogonal by Löwdin's method, and our own script averages over energy, so counts and shares are approximate.", "A shell's centre is the mean energy of the middle 80% of its filled states, over all its element's atoms, and its marks are the means around their 10% and 90% points. Its count includes its share of the bonds, so a formally empty shell has one too.", "Energies are from the valence-band top, and states are counted down to −12 eV. A shell may have gaps between its marks, so its centre is a mean and needn't be a level. Weight in a distant band can pull a mark far out, and the centre too.", "The shares of the highest filled and the lowest empty state are means over any states that are degenerate with them. Those within 0.3 eV can differ, since a flatter band nearby can outweigh that state.", "The rest of the states lies in shells that aren't named, such as most elements' outer s, or in no orbital, as between the atoms.", "These states are calculated without spin–orbit coupling, which would split Br 4p.", "The remaining notes are on the crystal's structure and ground state.", "In a crystal of molecules, the gap in r²SCAN+rVV10 was typically 35 to 45% narrower than by G₀W₀ in our tests."], "caution": "Some of these results are doubtful; see the notes after them.", "structure": {"cell": {"a": 13.496, "b": 11.929, "c": 9.104, "beta": 92.34}, "sites": [["C", "8f", 0.0732, 0.2035, 0.4316], ["C", "8f", 0.0938, 0.2741, 0.3148], ["C", "8f", 0.1432, 0.1252, 0.4768], ["C", "8f", 0.1828, 0.2676, 0.2437], ["C", "8f", 0.2344, 0.115, 0.4084], ["C", "8f", 0.2482, 0.3114, 0.7081], ["H", "8f", 0.0031, 0.208, 0.4851], ["H", "8f", 0.1433, 0.4698, 0.5997], ["H", "8f", 0.1973, 0.3221, 0.1519], ["O", "8f", 0.0372, 0.4273, 0.1265], ["O", "8f", 0.2034, 0.4641, 0.5434], ["S", "4e", 0, 0.3664, 0.25], ["Br", "8f", 0.1164, 0.0276, 0.6328], ["Br", "8f", 0.1281, 0.3276, 0.805]], "relaxed_in": "r²SCAN+rVV10", "starting_structure": "a measured one from the Crystallography Open Database"}, "values": {"filled_shells": {"C 2p": {"electrons_per_atom": 2.6, "centre_eV": -5.25, "lower_mark_eV": -9.7, "upper_mark_eV": -1.1}, "H 1s": {"electrons_per_atom": 0.5, "centre_eV": -6.65, "lower_mark_eV": -10.1, "upper_mark_eV": -3.7}, "O 2p": {"electrons_per_atom": 4.7, "centre_eV": -4.43, "lower_mark_eV": -8.7, "upper_mark_eV": -2.0}, "S 3p": {"electrons_per_atom": 1.6, "centre_eV": -7.37, "lower_mark_eV": -10.5, "upper_mark_eV": -5.0}, "Br 4p": {"electrons_per_atom": 5.0, "centre_eV": -2.54, "lower_mark_eV": -5.7, "upper_mark_eV": -0.9}}, "shares_within_0.3_eV_of_the_valence_band_top_percent": {"C 2p": 54, "Br 4p": 22, "O 2p": 22, "the rest": 2}, "shares_within_0.3_eV_of_the_conduction_band_bottom_percent": {"C 2p": 74, "O 2p": 8, "S 3p": 4, "Br 4p": 2, "the rest": 11}, "shares_of_the_highest_filled_state_percent": {"C 2p": 56, "O 2p": 22, "Br 4p": 20, "the rest": 2}, "shares_of_the_lowest_empty_state_percent": {"C 2p": 75, "O 2p": 9, "S 3p": 5, "the rest": 10}}, "ground_state": {"method": "r²SCAN+rVV10", "program": "our DFT code", "energy_above_hull_meV_per_atom": 265, "magnetic_order": "none"}, "notes_on_the_results": {"notes": ["What a shell has below the lowest energy that is counted, as in the 2s bands of N, O and F, is left out, so its count can be short. That limit may run through a band here, so the marks and centres of H 1s and S 3p may depend on it."]}, "run_times": {"this_property": ["Our DFT code, r²SCAN+rVV10 single point with density of states (54 atoms, 3×3×3 k-mesh, 294-point k-mesh for the density of states): 1.8 min on 16 vCPUs (AMD EPYC)."]}}